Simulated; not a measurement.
{"formula": "Cu2PtS4", "space_group": "Imma", "property": "band gap", "method": {"name": "HSE06, without phonons or spin–orbit coupling, but for the values that name the coupling", "program": "dft", "known_error": "In our tests HSE06 closed several narrow gaps, of up to 0.3 eV, and an optical one of 0.75 eV. A zero can also be false where the real crystal has a lower symmetry."}, "notes": ["The calculation keeps the crystal's symmetry, so it could miss a gap that needs orbitals or charges to order, or atoms to pair."], "values": {"band_gap_eV": 0.0, "band_gap_with_spin_orbit_eV": 0.0}, "structure": {"cell": {"a": 6.698, "b": 6.943, "c": 10.33}, "sites": [["Cu", "4c", 0.25, 0.25, 0.25], ["Cu", "4e", 0, 0.25, 0.6518], ["Pt", "4a", 0, 0, 0], ["S", "8h", 0, 0.0228, 0.2296], ["S", "8i", 0.2438, 0.25, -0.0012]], "relaxed_in": "r²SCAN", "starting_structure": "a calculated one from the Alexandria database"}, "ground_state": {"method": "r²SCAN", "program": "dft", "energy_above_hull_meV_per_atom": 43, "band_gap_eV": 0.0, "band_gap_with_spin_orbit_eV": 0.0, "magnetic_order": "none"}, "notes_on_the_results": {"notes": ["When HSE06 is made self-consistent with spin–orbit coupling, there is still no gap."]}, "run_times": {"this_property": ["HSE06 single point with band energies (14 atoms, 4×4×4 k-mesh, bands at 5 k-points): 18 s on 16 vCPUs (AMD EPYC).", "HSE06 single point (14 atoms, 4×4×4 k-mesh): 14 s on 16 vCPUs (AMD EPYC).", "r²SCAN+SOC single point with band energies (14 atoms, 5×5×5 k-mesh, with a search for the band edges over many further k-points): 39 s on 16 vCPUs (Intel Xeon).", "HSE06+SOC single point with band energies (14 atoms, 4×4×4 k-mesh, bands at 3 k-points): 5.0 min on 32 vCPUs (Intel Xeon).", "Together these used 3.0 vCPU-hours."]}}